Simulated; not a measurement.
{"formula": "Sn2TeS6", "space_group": "P-31m", "property": "large polarons", "method": {"name": "r²SCAN+rVV10, by Fröhlich's model and Feynman's solution of it, from the band masses, the Born charges and the vibrations at Γ, with the response to a field in r²SCAN", "program": "dft", "known_error": "In our tests on six simple semiconductors and halides, the electrons' coupling lay within 20% of the value that follows from measurements in five (listed by Devreese, arXiv:cond-mat/0004497) and was half of it in CuCl (whose measured phonon we took from memory), and holes, edges of d or f bands and compounds of Pb, Bi or Po weren't tested."}, "notes": ["Spin–orbit coupling is left out. Where an edge is made of the levels of Sn or Te, other than s levels, it can change that carrier's mass severalfold, and the other values change with the mass.", "Masses are in electron masses, at the polar phonons' energy from each band edge, and α is the Fröhlich coupling. The model leaves out short-range forces, which can trap a carrier whatever its α.", "Here k is in the reciprocal vectors of the cell that is given.", "The remaining notes are on the crystal's structure and ground state.", "Without spin–orbit coupling, a narrow gap in r²SCAN+rVV10 of a compound of Sb, Te, Hg or Tl can be too wide as well as too narrow."], "caution": "Some of these results are doubtful; see the notes after them.", "structure": {"cell": {"a": 6.427, "c": 5.988}, "sites": [["Sn", "2c", "1/3", "2/3", 0], ["Te", "1a", 0, 0, 0], ["S", "6k", 0.3456, 0, 0.2485]], "relaxed_in": "r²SCAN+rVV10", "starting_structure": "a calculated one from the Alexandria database"}, "values": {"electron_frohlich_coupling": 1.21, "electron_polaron_binding_meV": 39, "electron_polaron_mass_m_e": 0.88, "hole_frohlich_coupling": 1.96, "hole_polaron_binding_meV": 65, "hole_polaron_mass_m_e": 1.9, "mean_longitudinal_polar_phonon_meV": 32}, "ground_state": {"method": "r²SCAN+rVV10", "program": "dft", "energy_above_hull_meV_per_atom": 38, "magnetic_order": "none"}, "notes_on_the_results": {"notes": ["ε∞ is 9.01 and ε₀ is 32.6, and 1/ε∞ − 1/ε₀, as a mean over directions, is 0.0760. The longitudinal polar modes that screen most lie between 24 and 37 meV.", "Electrons, at a point near k = (0.63, −0.27, 0.33): the conductivity mass is 0.71, and α uses ⟨√m⟩² = 0.58. Summed over the polar modes, α is 1.21, and with a mean phonon of 32 meV the length √(ħ/2mω) is 14.4 Å. The polaron is bound by 38.8 meV, and its mass is 0.88. Another valley at a point near k = (0.35, 0.27, 0.24), 0.14 eV further from the gap, is left out.", "Holes, at A: the conductivity mass is 1.2, and α uses ⟨√m⟩² = 1.6. Summed over the polar modes, α is 1.96, and with a mean phonon of 32 meV the length √(ħ/2mω) is 8.6 Å. The polaron is bound by 65.3 meV, and its mass is 1.9. With the band's anisotropy, the coupling adds to the polaron's mass, to first order, as α = 2.35 would in a round band. By direction and band, the masses run from about 0.58 to 2.5 or more, so one mass stands for them only roughly.", "Each band within 0.12 eV of an edge is calculated out to 0.4 Å⁻¹ from it, and interpolated smoothly between the calculated directions. The conductivity mass is from the carriers' mean squared speed in those bands, by Boltzmann's weights. Their kT is set to two fifths of the phonons' energy, so that a parabolic band's current would be carried at that energy.", "For the coupling and the range of masses, a band is taken as a parabola in each direction, which understates α and the polaron's mass where it flattens further out. Where it doesn't reach the phonons' energy, the parabola is fitted where it comes nearest to that, and is rough. In the coupling, a split-off band counts by its Boltzmann factor at 300 K, or is left out if it's over 0.04 eV away and flat in some direction. A polaron's mass is the conductivity mass times the factor that Feynman's whole solution gives for the ellipsoid that best fits its band.", "With so narrow a calculated gap, ε∞ and a light band's mass can be far off, and the polarons' values with them."]}, "run_times": {"this_property": ["r²SCAN+rVV10 finite-difference Γ-point phonons with their ground state (9 atoms, 81 k-points): 46 s on 16 vCPUs (Intel Xeon).", "r²SCAN DFPT permittivity and Born charges with their ground state (9 atoms, 81 k-points, further k-points of its own for the field's response): 24 s on 16 vCPUs (Intel Xeon).", "r²SCAN+rVV10 single point with band energies (9 atoms, 4×4×4 k-mesh, bands at 393 k-points): 19 s on 16 vCPUs (Intel Xeon).", "r²SCAN+rVV10 single point with band energies, 5 runs (9 atoms, 4×4×4 k-mesh): from 6 s (bands at 1 k-point) to 12 s (bands at 56 k-points) on 4 vCPUs (Intel Xeon), summing to 40 s.", "Together these used 26 vCPU-minutes."]}}